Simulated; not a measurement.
{"formula": "LiEuTiO4", "space_group": "Pbcm", "property": "Mössbauer parameters", "of": {"nucleus": "151Eu"}, "method": {"name": "r²SCAN", "program": "dft", "known_error": "In our tests its isomer shifts missed 26 measured ones by 1.3 mm/s on average, of a range of 14."}, "notes": ["The parameters are for atoms at rest. Velocities are for the γ ray of 21.54 keV. The coupling is eQVzz, for the ground level's tabulated quadrupole moment Q of +903 mb (Stone, IAEA, INDC(NDS)-0833, 2021).", "The isomer shift is against EuF₃, from the density at the nucleus by a straight line that is fitted to the measured shifts of 26 sites. It spreads the shifts of Eu(II) about half as widely again as they are measured. For Eu(III) it has held only in oxides and a fluoride. Beside Cl and Br, r²SCAN left that ion partly divalent, and its shift 4 mm/s too low. We haven't compared this nucleus's calculated couplings with measured ones.", "Spin–orbit coupling is left out, which can move the gradients at and beside Eu. In our tests it moved some heavy elements' by next to nothing, and Bi's in Bi₂Se₃ by over half.", "The gradients are those of the magnetic state, whose order, uneven filling of the orbitals or slight distortion can give a site a gradient or an asymmetry that the structure's symmetry forbids.", "The line was fitted to shifts from −13.6 to +0.8 mm/s, so one outside that range may be further off.", "The remaining notes are on the crystal's structure and ground state.", "r²SCAN puts Eu's filled 4f levels too high, which narrows the gap of a compound of divalent Eu or closes it, and its volume can be 5% too small. It also binds trivalent Eu too weakly, by about 0.6 eV for each Eu atom beyond its usual error, in our test against measurement.", "Beside the open 4f shell of trivalent Ce, Eu or Yb, the gap in r²SCAN usually opens at the 4f levels, and was 4 to 8 times too narrow in our tests on five oxides.", "r²SCAN can choose the wrong magnetic order, or give one to a crystal that really has none."], "caution": "The crystal's structure or ground state is in some doubt; see the notes after the results.", "values": {"sites": {"Eu": {"isomer_shift_mm_per_s": 1.1, "quadrupole_coupling_mm_per_s": null}}}, "structure": {"cell": {"a": 11.447, "b": 5.384, "c": 5.307}, "sites": [["Li", "4c", -0.0135, 0.25, 0], ["Eu", "4d", 0.3813, 0.5221, 0.25], ["Ti", "4d", 0.2122, 0.0081, 0.25], ["O", "4c", 0.2615, 0.25, 0], ["O", "4c", 0.7649, 0.25, 0], ["O", "4d", 0.0581, 0.0245, 0.25], ["O", "4d", 0.4239, 0.9453, 0.25]], "relaxed_in": "r²SCAN", "starting_structure": "a measured one from the Crystallography Open Database"}, "ground_state": {"method": "r²SCAN", "program": "dft", "energy_above_hull_meV_per_atom": 50, "magnetic_order": "ferromagnetic", "kind_of_order_is_decided_in_this_method": false}, "notes_on_the_results": {"notes": ["At Eu the calculation gives a quadrupole coupling eQVzz of −20.50 mm/s, from Vzz = −16.3 at 29° to its shortest bond (to O) and η = 0.81, with Vzz in 10²¹ V/m².", "No quadrupole coupling is given as a value, since the f shell isn't half full, and this calculation can't be relied on for which of its orbitals are filled.", "No hyperfine field is given, since in our tests at Eu and Gd its contact part was 3 to 8 times the whole measured field.", "The remaining notes are on the crystal's structure and ground state.", "Its Eu has a moment of about 6 μB, which marks it as trivalent, or nearly so. The real trivalent ion has no moment in its ground state, since its orbital moment, which is left out here, cancels its spin. r²SCAN also puts its one empty majority-spin 4f level at or just above the Fermi level, which closes any real gap or makes it far too narrow.", "The magnetic order is undecided, since the lowest states are too close to rank with confidence."]}, "run_times": {"this_property": ["r²SCAN single point with electric field gradients, 2 runs (28 atoms, spin-polarised): 86 s (168 k-points) and 1.9 min (294 k-points) on 16 vCPUs (AMD EPYC)."]}}